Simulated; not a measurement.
{"formula": "HfAuAl2", "space_group": "P4/mmm", "property": "relaxed structure and formation energy", "method": {"name": "r²SCAN", "program": "our DFT code", "known_error": "On alloys and other crystals with few anions or none in our tests, it missed measured formation enthalpies by 0.05 eV per atom and volumes by 1.5% on average. Its competing phases and elements may have used any of our builds. Put on one zero, their energies agreed within 0.13 meV per atom in nine of ten, but about one magnetic run in fifty ended in another state."}, "notes": ["A learned potential took the relaxation's first steps, and DFT finished it. No distortion of lower symmetry was looked for, except any that an order of spins or orbitals brings, so the crystal may be unstable against one.", "The values with spin–orbit coupling rest on a further run, with no atom moved. All the others leave it out. In our tests on six compounds, our DFT code and VASP differed by 0.01 eV per atom on average in the coupling's effect on the formation energy.", "The hull is built from a list of measured and predicted phases of these elements, in the same method. Most of those were relaxed by a learned potential and then loosely by DFT, which in a few left the potential's cell as it was.", "In our tests the cohesive energies of 22 transition metals missed by 0.4 eV per atom on average, and a compound carries its elements' errors in proportion.", "The states at the Fermi level are averaged over about 0.1 eV.", "The formation energy is relative to hcp Hf, fcc Au and fcc Al.", "Our list of phases has no other structure of this formula, so none was compared."], "values": {"formation_energy_eV_per_atom": -0.525, "energy_above_hull_meV_per_atom": 48, "cohesive_energy_eV_per_atom": 4.77, "band_gap_eV": 0.0, "states_at_fermi_level_per_eV_per_atom": 0.35, "unenhanced_sommerfeld_coefficient_mJ_per_K2_per_mol_of_atoms": 0.83, "density_g_per_cm3": 10.46, "volume_Å3_per_atom": 17.04, "magnetic_order": "none", "formation_energy_with_spin_orbit_eV_per_atom": -0.546, "band_gap_with_spin_orbit_eV": 0.0, "states_at_fermi_level_with_spin_orbit_per_eV_per_atom": 0.34, "dimensions_of_bonding": 3, "is_polar": false, "nearest_neighbours_Å": {"Au–Al": 2.87, "Hf–Al": 2.87}, "neighbours": {"Hf": "8 Al at 2.87 Å and 4 Au at 2.93 Å [cuboctahedron]", "Au": "8 Al at 2.87 Å and 4 Hf at 2.93 Å [cuboctahedron]", "Al": "4 Hf at 2.87 Å, 4 Au at 2.87 Å and 4 Al at 2.93 Å [cuboctahedron]"}, "shortest_distances_of_other_pairs_Å": {"Hf–Hf": 3.97, "Au–Au": 3.97}, "lowest_mixture_of_other_formulas": [{"formula": "Hf2AuAl3", "space_group": "R-3m", "share_of_atoms": 0.5, "formation_energy_eV_per_atom": -0.591, "structure_is_from": "the Materials Project"}, {"formula": "AuAl2", "space_group": "Fm-3m", "share_of_atoms": 0.25, "formation_energy_eV_per_atom": -0.483, "structure_is_from": "the Materials Project"}, {"formula": "HfAuAl", "space_group": "P-62m", "share_of_atoms": 0.25, "formation_energy_eV_per_atom": -0.626, "structure_is_from": "our own calculations"}], "energy_above_that_mixture_meV_per_atom": 48}, "structure": {"cell": {"a": 4.145, "c": 3.968}, "sites": [["Hf", "1a", 0, 0, 0], ["Au", "1c", 0.5, 0.5, 0], ["Al", "2e", 0, 0.5, 0.5]], "relaxed_in": "r²SCAN", "before_relaxation": {"source": "a calculated one from the Alexandria database", "space_group": "P4/mmm", "cell": {"a": 4.184, "c": 3.976}, "sites": [["Hf", "1a", 0, 0, 0], ["Au", "1c", 0.5, 0.5, 0], ["Al", "2e", 0, 0.5, 0.5]]}}, "notes_on_the_results": {"notes": ["No lower state came from starting with parallel or opposed spins."]}, "run_times": {"relaxation_and_ground_state": ["The learned potential PET-MAD, first guess at the structure, which DFT may not use (4 atoms): 13 s on 4 vCPUs (Intel Xeon).", "Our DFT code, r²SCAN single point, 9 runs: from 6 s (4 atoms, 128 k-points, spin-polarised) to 14 s (8 atoms, 216 k-points, spin-polarised, light settings) on 4 vCPUs (AMD EPYC), summing to 83 s.", "Our DFT code, r²SCAN relaxation (4 atoms, 588 k-points, 5 steps): 12 s on 4 vCPUs (AMD EPYC).", "Our DFT code, r²SCAN relaxation (4 atoms, 3,168 k-points, 4 steps): 10 s on 16 vCPUs (AMD EPYC).", "Our DFT code, r²SCAN single point with band energies (4 atoms, 640 k-points, bands at 283 k-points): 10 s on 4 vCPUs (AMD EPYC).", "Our DFT code, r²SCAN single point with density of states (4 atoms, 2,000 k-points): 15 s on 4 vCPUs (AMD EPYC).", "Our DFT code, r²SCAN+SOC single point with density of states (4 atoms, 2,000 k-points): 11 s on 16 vCPUs (AMD EPYC).", "Together these used 14 vCPU-minutes."]}}